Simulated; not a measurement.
{"property": "capture of carriers at a defect's level", "host": "β-Ga₂O₃", "formula": "Ga2O3", "space_group": "C2/m", "defect": "Al on a site of Ga next to N on a site of O", "symbol": "Al_Ga–N_O", "level": "(+1/0)", "lies_on": "site 2 of Ga's 2 kinds (6 O at a mean 2.00 Å in the crystal) and site 3 of O's 3 kinds (3 Ga at a mean 1.87 Å in the crystal)", "series": ["Capture at the levels of Al_Ga–N_O in β-Ga₂O₃", "Capture at the (+1/0) level of Al_Ga in β-Ga₂O₃, alone and with a neighbouring defect", "Capture at the (+1/0) level of N_O in β-Ga₂O₃, alone and with a neighbouring defect"], "method": "Every value is calculated by DFT, and not measured, in our plane-wave PAW DFT code. Each is under its method's name: the screened hybrid HSE06; DD-r²SCAN, which is r²SCAN with a share of 1/ε∞ = 0.265 of unscreened exact exchange; the middle-range hybrid HISS; or plain r²SCAN, whose gap is too narrow. The cell has 170 sites, on r²SCAN's lattice, with one mean-value k-point and smooth cutoffs centred on 510 eV (HSE06 and HISS) and 540 eV (DD-r²SCAN and r²SCAN). Each charge's start came from a search of many sites, shapes and spins in r²SCAN and HSE06, on an earlier build. HSE06 relaxed those starts. To find two states that a downhill path joins, one charge's structure is then given the other charge and relaxed. Each method relaxed both states at those spins, and followed each along the line through the minima, with closed shells kept unpolarised. Lower electronic states were searched for at both minima's structures, and not at the other points. The points take a looser SCF tolerance than the default, which moved a test's energy by under 0.2 meV. Where the carrier leaves its orbital on the defect, the difference of the two curves is extended as a straight line. Levels have Kumagai and Oba's correction (Phys. Rev. B 89, 195205), and count from that method's own band edges. The ions beyond the cell are added, as a second vibration that a point charge displaces, to the relaxation energies, Huang–Rhys factors, light, barriers and cross-sections. Cross-sections follow Alkauskas, Yan and Van de Walle (Phys. Rev. B 90, 075202), on each method's anharmonic curves. All take HSE06's electron–phonon coupling with the bands within 26 meV of the edge, uncorrected for the cell's charge, and a point charge's Sommerfeld factor at HSE06's harmonic mean mass. That analysis is by our own code. There is no spin–orbit coupling, dispersion term, vibrational entropy or narrowing of the gap by vibrations.", "lab_check": {"result": "This kind missed most of the marks that were set before it was compared with measurements. Only its levels passed. The figures are HSE06's, mostly for Si, Ge and GaN, and no gate oxide or silicon nitride was checked.", "levels": "Passed in HSE06 and DD-r²SCAN, and missed in the other two. 55 of 57 were found, and missed by 0.13 eV on average (10% of the gap), and by up to 0.67. DD-r²SCAN's missed by 0.13, HISS's by 0.18 and r²SCAN's by 0.28. Differences within a host missed by 0.14 eV, which is 90% of their mean size, though those over 0.2 eV had the right sign in 93% of pairs. The only three in oxides (Ga₂O₃ and ZnO) were all about 0.4 eV too shallow (34 to 71% of their depth). HSE06's gaps of GaN and AlN are 8% too narrow, and the other hybrids' 5 to 16% too wide. Oxides' gaps may be further off.", "relaxation_energies": "Missed. 20 were too large by 0.17 eV on average (53% of the measured mean), as an offset and not a factor, and the other hybrids' were larger still. In GaN about 0.07 eV of that comes from how the measured ones are defined. Changes within a host were good to 28%, and those over 0.1 eV had the right sign in 96% of pairs. Ten phonon energies were 37% too low, largely as they leave out the ions beyond the cell.", "light": "Missed. All 16 energies were too low, by 0.45 eV on average (17%; DD-r²SCAN's missed by 12% and HISS's by 11%) and by up to 1.3 in ZnO, though changes over 0.2 eV within a host all had the right sign. Ten widths in GaN were within 11% on average, but their order was unreliable.", "cross_sections": "Missed badly. 30 of 44 got a value. The 16 that release under three times their relaxation energy were off by a median factor of 10, and by up to 10⁵. The other 14 were off by a median factor of about 6,000, and by up to 10¹⁰ or more, nearly all too low, as were all 7 at attractive centres.", "barriers": "Missed. The cross-sections' own had a value for only 11, which missed by 0.02 eV on average, or as much as their size. Of the 16 classical barriers on the curves, 8 were under 0.1 eV, and the rest were 0.12 to 2.3 eV. So a high barrier or a small cross-section here doesn't show that the real capture is slow."}, "known_error": "A random sample, of 69 levels of 25 defects, was repeated in HSE06 in a cell about twice as large, at one k-point. In gaps over 2 eV the levels moved by 0.3% of the gap on average, the relaxation energies by 1.5% of their mean and the barriers by 5% of theirs. In narrower gaps those were 1.3%, 7% and 27%, the last mostly in a few cases. Cross-sections typically moved under twofold, but at worst by over 10⁵ (in Ge). By the later, fuller set of those repeats, about one in nine distances between the minima, and one in seven Huang–Rhys factors, moved by 10% or more. Searching 26 crossings in all coordinates changed their barriers by about 20% of their mean, and lowered 5 by over 0.1 eV. In a small cell, VASP's HSE06 repeated 172 sums of the two relaxation energies to 0.3% of their mean in the wider gaps, and to 0.5% in the narrower. In one more it ended in another electronic state, and was 55% higher. A barrier that rests on an extended curve is rough. Searching 61 defects again, with three times the random moves, found a lower state at 7 of their 183 stable charges (4%).", "definitions": "Q is the mass-weighted distance along the straight line from the higher charge's minimum (x = 0) to the lower's (x = 1). A charge's relaxation energy is its energy at the other's structure above its own minimum. Its phonon energy is from the cell's curvature along Q about that minimum, and its Huang–Rhys factor counts the phonons in its relaxation. A barrier on the curves is the least classical energy at which the two states meet, with the carrier at its band's edge. Tunnelling or a crossing off the line can make a real activation energy far lower, and a repulsive centre's field adds to it. Marcus's is (released − λ)²/4λ, for the mean relaxation energy λ, where the two are within twofold. A capture is inverted if it releases more than the final charge's relaxation energy. Light's energies are vertical ones, between the level and that band's edge. They're given where they lie in the gap and both charges keep the carrier on the defect, and don't show that it glows. A width is at half height, for a Gaussian. It takes one vibration along the line for all those in the cell, and so is narrower than they would give wherever soft and stiff ones both take part. A cross-section is for direct capture by many phonons alone, into one final structure, and is the coefficient over √(3kT/m), with the density-of-states mass. It leaves out capture through excited or hydrogen-like states, other vibrations, Auger capture and light, so a real one can be far larger. The carrier is taken to be in its band, though many oxides trap holes by themselves. A host's atom between the sites, with an empty site beside it, has sometimes just swung aside by about 1 Å, with its bonds whole. A small v is a vacancy.", "notes_with_values_in_HSE06_unless_they_name_another_method": ["In this host HSE06 traps a hole with no defect, about 0.24 eV from its band's edge. So a defect binds one only by as much as its level is deeper than that.", "Some of these results are doubtful; see the notes after them."], "band_gap_eV": {"HSE06": 4.21, "DD-r²SCAN": 5.54, "HISS": 5.39, "r²SCAN": 3.02}, "level_above_valence_band_eV": {"HSE06": 1.64, "DD-r²SCAN": 2.05, "HISS": 2.13, "r²SCAN": 0.58}, "distance_between_the_minima_u½Å": {"HSE06": 4.21, "DD-r²SCAN": 4.21, "HISS": 4.32, "r²SCAN": 4.03}, "longest_move_of_an_atom_Å": {"HSE06": 0.6, "DD-r²SCAN": 0.6, "HISS": 0.62, "r²SCAN": 0.58}, "part_of_each_relaxation_energy_from_ions_beyond_the_cell_eV": 0.3, "states": [{"charge": 1, "net_spin_μB": 0, "structure_in_HSE06": "One Al lies on a 6-fold site of Ga, with 5 O at 1.87 to 2.01 Å and 1 N at 2.04 Å. One N lies 0.60 Å from a 3-fold site of O, with 1 O at 1.52 Å, 2 Ga at 1.96 Å and 1 Al at 2.04 Å. Those two atoms are 2.04 Å apart.", "relaxation_energy_eV": {"HSE06": 2.17, "DD-r²SCAN": 2.28, "HISS": 2.56, "r²SCAN": 1.38}, "phonon_energy_meV": {"HSE06": 81, "DD-r²SCAN": 79, "HISS": 85, "r²SCAN": 69}, "Huang_Rhys_factor": {"HSE06": 27.0, "DD-r²SCAN": 29.0, "HISS": 30.0, "r²SCAN": 19.0}}, {"charge": 0, "net_spin_μB": 1, "structure_in_HSE06": "One Al lies on a 6-fold site of Ga, with 5 O at 1.89 to 2.02 Å and 1 N at 1.94 Å. One N lies on a 3-fold site of O, with 2 Ga at 1.88 Å and 1 Al at 1.94 Å. Those two atoms are 1.94 Å apart.", "relaxation_is_a_rough_one_from_an_extended_curve_in": "HSE06, DD-r²SCAN, HISS and r²SCAN", "relaxation_energy_eV": {"HSE06": 4.05, "DD-r²SCAN": 4.49, "HISS": 4.8, "r²SCAN": 3.63}, "phonon_energy_meV": {"HSE06": 34, "DD-r²SCAN": 36, "HISS": 36, "r²SCAN": 34}, "Huang_Rhys_factor": {"HSE06": 110.0, "DD-r²SCAN": 120.0, "HISS": 130.0, "r²SCAN": 100.0}}], "electron_capture": {"reaction": "Al_Ga–N_O(+1) + e⁻ → Al_Ga–N_O(0)", "centre": "attractive", "energy_released_eV": {"HSE06": 2.56, "DD-r²SCAN": 3.49, "HISS": 3.26, "r²SCAN": 2.44}, "barrier_rests_on_an_extended_curve_in": "DD-r²SCAN, HISS and r²SCAN", "barrier_on_the_curves_eV": {"DD-r²SCAN": 0.08}, "Marcus's_barrier_eV": {"HSE06": 0.02, "DD-r²SCAN": 0.0, "HISS": 0.01}, "no_cross_section": "No usable electron–phonon coupling was obtained."}, "hole_capture": {"reaction": "Al_Ga–N_O(0) + h⁺ → Al_Ga–N_O(+1)", "centre": "neutral", "energy_released_eV": {"HSE06": 1.64, "DD-r²SCAN": 2.05, "HISS": 2.13, "r²SCAN": 0.58}, "barrier_on_the_curves_eV": {"DD-r²SCAN": 0.02, "HISS": 0.07}, "Marcus's_barrier_eV": {"HSE06": 0.17, "DD-r²SCAN": 0.13, "HISS": 0.16}, "no_cross_section": "No usable electron–phonon coupling was obtained."}, "agreement_between_methods": {"the_level_lies": {"in the gap's lower half": "HSE06, DD-r²SCAN, HISS and r²SCAN"}, "the_lower_barrier_on_the_curves_is": {"the hole's": "HSE06, DD-r²SCAN and HISS", "the electron's": "r²SCAN"}, "the_electron's_capture_is": {"not inverted": "HSE06, DD-r²SCAN, HISS and r²SCAN"}, "the_hole's_capture_is": {"not inverted": "HSE06, DD-r²SCAN, HISS and r²SCAN"}, "range_of_λ_among_the_hybrids_as_percent_of_its_mean": 17}, "atoms_in_HSE06": {"orbital_that_takes_the_carrier": "By Löwdin's projections at x = 0.5 and one k-point, which can make like atoms differ, it has 61% on N1 (mostly p) and 23% on O1 (mostly p), and 1% on the half of the atoms that is furthest from the defect.", "bonds_and_near_distances_that_change_most_Å_from_+1_to_0": ["O1–N1 1.523 → 2.690", "Ga5–O1 2.249 → 1.951", "Ga4–O1 2.022 → 1.845", "Ga3–O1 2.017 → 1.845", "Al1–N1 2.036 → 1.942", "Ga5–O7 1.923 → 2.000"], "columns": "atom | place at x = 0, in Å from the defect's middle | move to x = 1, in Å | moments at x = 0 and 1, in μB | Bader charges likewise", "nearest_atoms": ["Al1 | 1.01 0.00 -0.09 | -0.01 0.00 -0.05 | 0.00 0.02 | 2.58 2.58", "N1 | -1.01 0.00 0.09 | 0.10 0.00 -0.56 | 0.00 0.77 | -1.02 -1.30", "O1 | -1.37 0.00 1.57 | -0.17 0.00 0.58 | 0.00 0.05 | -0.95 -1.33", "O2 | 1.18 1.43 -1.28 | 0.12 0.04 -0.02 | 0.00 0.01 | -1.45 -1.44", "O3 | 1.18 -1.43 -1.29 | 0.11 -0.03 -0.02 | 0.00 0.01 | -1.45 -1.44", "O4 | 2.83 0.00 0.48 | -0.02 0.00 0.01 | 0.00 0.00 | -1.44 -1.44", "Ga1 | -1.95 1.52 -0.71 | -0.01 0.01 -0.08 | 0.00 0.03 | 1.91 1.91", "Ga2 | -1.94 -1.52 -0.72 | -0.01 -0.01 -0.07 | 0.00 0.03 | 1.91 1.91", "O5 | 0.86 -1.50 1.22 | -0.06 0.02 -0.01 | 0.00 0.01 | -1.41 -1.42", "O6 | 0.86 1.50 1.23 | -0.06 -0.02 -0.01 | 0.00 0.01 | -1.41 -1.42", "Ga3 | -0.48 -1.58 2.46 | -0.07 0.06 0.05 | 0.00 0.00 | 1.96 1.98", "Ga4 | -0.48 1.58 2.47 | -0.07 -0.06 0.04 | 0.00 0.00 | 1.96 1.98", "Ga5 | -3.60 0.00 1.84 | 0.13 0.00 0.07 | 0.00 0.00 | 2.03 2.05", "O7 | -5.42 0.00 1.23 | 0.07 0.00 0.00 | 0.00 0.00 | -1.35 -1.35"]}, "curves_in_HSE06": {"columns": "x | Q in u½Å | the cell's energy in eV above its own minimum, of Al_Ga–N_O(+1) | of Al_Ga–N_O(0). Brackets mark a point that the curve leaves out, as one charge's electrons are changing their state there or before it, and a dash one that wasn't obtained.", "points": ["-0.32 | -1.36 | 2.681 | (5.616)", "-0.26 | -1.10 | 1.457 | (4.393)", "-0.19 | -0.79 | 0.621 | (3.556)", "-0.15 | -0.62 | 0.345 | (3.279)", "0.00 | 0.00 | 0.000 | (2.912)", "0.17 | 0.70 | 0.218 | 2.458", "0.33 | 1.40 | 0.625 | 1.408", "0.50 | 2.11 | 1.031 | 0.715", "0.67 | 2.81 | 1.370 | 0.296", "0.83 | 3.51 | 1.642 | 0.071", "1.00 | 4.21 | 1.877 | 0.000", "1.23 | 5.19 | 2.216 | 0.128", "1.51 | 6.35 | 2.733 | 0.589", "1.79 | 7.53 | 3.478 | 1.397", "2.08 | 8.77 | 4.521 | 2.613"]}, "host_crystal": {"primitive_cell_Å": ["0.0000 3.0398 0.0000", "-1.3888 0.0000 5.6410", "6.1283 -1.5199 0.0022"], "supercell_matrix": [[-2, -2, -1], [-4, 1, 0], [1, -1, -2]], "nearest_image_Å": 12.6, "means_over_directions_in_r²SCAN": {"optical_permittivity": 3.78, "static_permittivity": 11.0, "mean_longitudinal_optical_phonon_meV": 80}, "masses_of_one_band_and_valley_in_HSE06": {"electron": {"density_of_states": 0.27, "harmonic_mean": 0.27}, "hole": {"density_of_states": 3.7, "harmonic_mean": 3.6}}}, "notes_on_the_results": {"notes_with_values_in_HSE06_unless_they_name_another_method": ["At the other charge's structure Al_Ga–N_O(+1) has a lower electronic state than the one whose values are given: by 0.16 eV in HSE06 (net spin 2 μB), 0.17 eV in DD-r²SCAN (net spin 0 μB), 0.12 eV in HISS (net spin 2 μB) and 0.33 eV in r²SCAN (net spin 2 μB).", "In the search for starts this pair at +1 and 0 lay above its separated parts at every Fermi level, so there it isn't bound, and would last only while they can't move.", "In HSE06, DD-r²SCAN and HISS an atom moves by over 0.6 Å, so one straight vibration describes the change only roughly."]}, "run_times": ["HSE06 relaxation and search for lower electronic states in our DFT code, 3 runs (170 atoms): 22 to 33 s each on one H100.", "HSE06 in our DFT code: both charges' relaxations, the points of both curves, and the searches for lower electronic states (170 atoms): 303 s on one H100.", "HSE06 relaxation of the perfect supercell, and band edges in the primitive cell, in our DFT code (170 atoms): 19 s on one H200.", "DD-r²SCAN in our DFT code: both charges' relaxations, the points of both curves, and the searches for lower electronic states (170 atoms): 311 s on one H100.", "DD-r²SCAN relaxation of the perfect supercell, and band edges in the primitive cell, in our DFT code (170 atoms): 17 s on one H200.", "HISS in our DFT code: both charges' relaxations, the points of both curves, and the searches for lower electronic states (170 atoms): 439 s on one H100.", "HISS relaxation of the perfect supercell, and band edges in the primitive cell, in our DFT code (170 atoms): 51 s on one H200.", "r²SCAN in our DFT code: both charges' relaxations, the points of both curves, and the searches for lower electronic states (170 atoms): 1,207 s on 32 vCPUs (AMD EPYC 9755).", "r²SCAN relaxation of the perfect supercell, and band edges in the primitive cell, in our DFT code (170 atoms): 20 s on 32 vCPUs (AMD EPYC)."]}